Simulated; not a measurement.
{"formula": "Ta2NbAu2", "space_group": "I4/mmm", "property": "orbital make-up of the electronic states", "method": {"name": "r²SCAN, with Löwdin's projections of the states", "program": "our DFT code", "known_error": "In our tests on 61 crystals, our DFT code and VASP agreed within 0.05 eV on a centre and 1 point on a share nine times in ten, but another choice of orbitals often changes a share by 10 to 60% of itself, and typically moves a centre by 0.1 eV, or by 0.3 for an early metal's d and 0.7 for a metal's p."}, "notes": ["Our DFT code projects the states on free atoms' orbitals, made orthogonal by Löwdin's method, and our own script averages over energy, so counts and shares are approximate.", "A shell's centre is the mean energy of the middle 80% of its filled states, over all its element's atoms, and its marks are the means around their 10% and 90% points. Its count includes its share of the bonds, so a formally empty shell has one too.", "Energies are from the Fermi level, and states are counted down to −12 eV, or −17 for Ta 5d and Nb 4d. A shell may have gaps between its marks, so its centre is a mean and needn't be a level. Weight in a distant band can pull a mark far out, and the centre too.", "Densities of states are of both spins, and are converged to about 5%, except beside narrow peaks and in dips. Those at the Fermi level are averaged over about 0.1 eV, so beside a steep edge they take in its tail.", "The rest of the states lies in shells that aren't named, such as most elements' outer s, or in no orbital, as between the atoms. Most metals' empty p shells aren't projected on, so their neighbours' counts and shares take in part of that weight.", "These states are calculated without spin–orbit coupling, which would split Au 5d and Ta 5d."], "values": {"filled_shells": {"Ta 5d": {"electrons_per_atom": 3.9, "centre_eV": -2.29, "lower_mark_eV": -5.7, "upper_mark_eV": -0.5}, "Nb 4d": {"electrons_per_atom": 4.4, "centre_eV": -1.89, "lower_mark_eV": -4.2, "upper_mark_eV": -0.6}, "Au 5d": {"electrons_per_atom": 9.5, "centre_eV": -5.36, "lower_mark_eV": -6.8, "upper_mark_eV": -3.4}}, "states_at_the_fermi_level_per_eV_per_atom": 0.63, "mean_states_per_eV_per_atom_in_ranges_from_the_fermi_level": {"−1.5 to 0 eV": 0.85, "−0.3 to 0 eV": 0.58, "0 to 0.3 eV": 0.54, "0 to 1.5 eV": 0.51}, "shares_at_the_fermi_level_percent": {"Ta 5d": 53, "Nb 4d": 19, "Au 5d": 6, "the rest": 22}, "states_at_the_fermi_level_per_eV_per_atom_of_its_element": {"Ta 5d": 0.84, "Nb 4d": 0.61, "Au 5d": 0.092}}, "structure": {"cell": {"a": 3.39, "c": 15.3}, "sites": [["Ta", "4e", 0, 0, 0.3991], ["Nb", "2a", 0, 0, 0], ["Au", "4e", 0, 0, 0.1991]], "relaxed_in": "r²SCAN", "starting_structure": "a calculated one from the Open Quantum Materials Database"}, "ground_state": {"method": "r²SCAN", "program": "our DFT code", "energy_above_hull_meV_per_atom": 0, "magnetic_order": "none"}, "notes_on_the_results": {"notes": ["Within 1.5 eV of the Fermi level the density of states, per eV and atom and averaged over about 0.1 eV, is highest (1.18) at −1.35 eV. It stays above half of that from −2.38 to −0.43 eV, which reaches beyond those 1.5 eV. Within 1.5 eV of the Fermi level it is lowest (0.25) at +0.70 eV."]}, "run_times": {"this_property": ["Our DFT code, r²SCAN single point with density of states (5 atoms, 11×11×11 k-mesh, 20×20×20 k-mesh for the density of states): 16 s on 16 vCPUs (AMD EPYC)."]}}